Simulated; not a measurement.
{"step": "SiF3CH3* → SiF2CH3* + F*", "face": "W(110)", "about": "Part of a network of reactions for the thermal atomic layer deposition of W on itself. The slab was cut from the crystal at rev-vdW-DF2's lattice (a = 3.172 Å), and is 6.7 Å thick, with its lowest 50% of atoms held. In rev-vdW-DF2's tests of this slab with Cl, CO and an adatom, a finer k-mesh than the energies' moved an energy of adsorption by up to 0.04 eV (2.1%), a wider cell (where the site was the same) by 0.010 eV (0.5%), and more held layers by 0.02 eV (0.8%), where the percentages are of those energies' mean size.", "method": "Plane-wave PAW DFT in our DFT code. rev-vdW-DF2 made the structures and vibrations, from starts that learned potentials proposed, and r²SCAN+rVV10, optB88-vdW and RPBE are single points on those structures. optB88-vdW is close kin to rev-vdW-DF2, so their agreement shows little, and RPBE has no dispersion, so it binds large fragments too weakly. A star marks what is adsorbed. Each fragment is alone in its cell on a clean face, where a film that grows is crowded and rough. Energies are electronic, with no zero-point energy unless they say so. The slab is W64, with its lowest 32 atoms held, in a cell of 1.14 nm² by 25 Å, with a dipole correction. Its k-mesh is 3×3 for structures and 3×3 for energies, which are extrapolated from a Gaussian smearing of 0.2 eV. Each energy had a search for lower electronic states. rev-vdW-DF2's also tested for a magnet, and the other methods have spin only where it found one. Wavenumbers are with the slab held still, so by the reduced mass the stretch of a bond to one of its atoms is too low, by up to about half where that atom is much the lighter. Reactants and products are each at their lowest found, and apart, from runs that aren't among those timed here. For a metal complex that any cycle doses, a whole silane, H2, O2, O3 and N2O, that is only among the forms in which it lands from the gas. Free molecules and solids were relaxed in rev-vdW-DF2 too, in cells and meshes of their own, and each method has one cutoff for them and the slab. Atoms count as bonded within 1.22 times the sum of their covalent radii plus 0.1 Å, and hollows of different stacking aren't told apart.", "search": "The learned potential PET-MAD began 18 scans and 40 guesses with the bonds half made, and refined the lowest. Another learned potential climbed from 32 copies of the lowest tops. DFT tried 3 of the lowest paths, and a lower one may exist. Moves between sites and conformers are taken to be faster than the step. One calculator jumped between all these structures, which is the likely cause of any warning on its trajectory's energy.", "known_errors": ["Against 15 barriers of small molecules on Ru, Rh, Ir and NiAl, derived from measurements (three are those of functionals that match molecular beams, one of them RPBE), the mean absolute error was 0.41 eV (46% of the mean size) in rev-vdW-DF2, 0.50 (55%) in r²SCAN+rVV10, 0.35 (39%) in optB88-vdW and 0.16 (18%) in RPBE. On average rev-vdW-DF2 put the 7 from the gas 0.56 eV (77%) too low, the 5 splittings on the surface 0.29 eV (31%) too low and the 3 recombinations 0.28 eV (22%) too high. In rev-vdW-DF2, 29 differences between them of over 0.2 eV (0.87 on average) were 58% off, and 86% had the right sign. So rev-vdW-DF2 missed our pass mark (0.2 eV and 25%, with differences under 50% off and 85% right in sign). RPBE met it. Trends between faces are barely tested. No measured case had a halogen, a precursor or a large ligand, or was on Mo or a silicide.", "A random 162 steps were searched again on PET-MAD alone, about three times as hard and from another seed. In rev-vdW-DF2 its top was over 0.1 eV lower (about 14% of a typical barrier) in 24, and that much higher in 11. Only 10 of the lower ones were converged saddles that lead to the products, and those were at most 0.5 eV lower.", "As a test of the program alone, VASP made r²SCAN+rVV10 single points on the same structures for 1099 steps of smaller fragments without spin. Its barriers differed from our DFT code's by a mean 0.004 eV (0.6% of their mean size), and by at most 0.03."], "outcome": "The top is a saddle that was converged on DFT's forces, with a negative curvature along its mode. DFT relaxations from its two sides gave the structures before and after it. Those could stop at 0.05 eV/Å, so either may be a shelf and no true minimum. It's the highest point of a path of several stages, not all of which DFT followed. The reactants are still whole on both sides of this saddle, so it only changes how they're bound. ", "top_above_the_reactants_eV": {"rev-vdW-DF2": 0.31, "r²SCAN+rVV10": 0.22, "optB88-vdW": 0.37, "RPBE": 0.64, "range": "0.42 eV, 109% of their mean size (0.15 eV without RPBE)"}, "top_above_the_free_molecule_eV": {"rev-vdW-DF2": 0.01, "r²SCAN+rVV10": -0.22, "optB88-vdW": -0.02, "RPBE": 0.85, "range": "1.07 eV, 389% of their mean size (0.23 eV without RPBE)", "signs": "differ, but only by RPBE's"}, "reaction_energy_eV": {"rev-vdW-DF2": -0.63, "r²SCAN+rVV10": -0.77, "optB88-vdW": -0.55, "RPBE": -0.24, "range": "0.53 eV, 97% of their mean size (0.22 eV without RPBE)", "signs": "agree"}, "rates": {"about": "By transition-state theory, at kT/h over the highest in free energy of the top and the two sides, with no tunnelling, diffusion or count of equivalent paths. Where two fragments meet, a constant is per site, and is to be multiplied by both coverages. The adsorbate's atoms vibrate harmonically on a rigid slab, with imaginary modes and those under 50 cm⁻¹ raised to that, which understates the entropy of what is loosely bound.", "°C": [200, 300, 400], "forward": {"rev-vdW-DF2_zero_point_change_to_the_top_eV": -0.03, "rev-vdW-DF2_prefactor_over_the_top_at_300_°C_per_s": "3.3e+11", "log10_rate_constant_per_s": {"rev-vdW-DF2": [8.5, 9.1, 9.4], "r²SCAN+rVV10": [9.5, 9.9, 10.1], "optB88-vdW": [7.9, 8.6, 9.0], "RPBE": [5.0, 6.1, 6.9], "range": [4.5, 3.8, 3.2], "range_without_RPBE": [1.6, 1.3, 1.1]}}, "backward": {"rev-vdW-DF2_zero_point_change_to_the_top_eV": 0.02, "rev-vdW-DF2_prefactor_over_the_top_at_300_°C_per_s": "5.3e+12", "log10_rate_constant_per_s": {"rev-vdW-DF2": [2.5, 4.3, 5.5], "r²SCAN+rVV10": [2.0, 3.9, 5.2], "optB88-vdW": [2.7, 4.5, 5.7], "RPBE": [3.2, 4.8, 6.0], "range": [1.2, 0.9, 0.8], "range_without_RPBE": [0.7, 0.6, 0.5]}}, "from_the_gas": {"about": "Of an ideal gas that is trapped at every collision, and then either leaves or takes this step, on 15 sites a nm².", "collisions_per_site_and_s_at_10_Pa": [8100.0, 7300.0, 6800.0], "log10_chance_per_collision": {"rev-vdW-DF2": [-4.1, -4.0, -3.9], "r²SCAN+rVV10": [-1.8, -2.0, -2.2], "optB88-vdW": [-3.8, -3.7, -3.6], "RPBE": [-13.2, -11.5, -10.2], "range": [11.4, 9.5, 8.0], "range_without_RPBE": [2.3, 2.0, 1.7]}}}, "in_rev-vdW-DF2": {"apart": {"SiF3CH3*": "no bond to the slab", "SiF2CH3*": "Si to 3 W; F to 1 W (×2)", "F*": "F to 2 W"}, "along_the_path": {"before": {"eV_against_the_top_on_the_structures_mesh": -0.31, "parting_Si5–F7_Å": 1.6, "bonded": "no bond to the slab"}, "top": {"eV_against_the_top_on_the_structures_mesh": 0.0, "parting_Si5–F7_Å": 1.68, "bonded": "F to 1 W (×2)"}, "after": {"eV_against_the_top_on_the_structures_mesh": -0.28, "parting_Si5–F7_Å": 1.8, "bonded": "Si to 2 W; F to 1 W (×2)"}}, "at_the_top": {"bonds_to_the_slab_Å": {"F6–W(s)": [2.31], "F7–W(s)": [2.31]}, "own_bonds_Å": {"C1–H2": 1.1, "C1–H3": 1.1, "C1–H4": 1.1, "C1–Si5": 1.85, "Si5–F6": 1.68, "Si5–F7": 1.68, "Si5–F8": 1.61}, "bader_charge_e": -0.34, "bader_charges_e": {"C1": -0.77, "H2": 0.05, "H3": 0.05, "H4": 0.02, "Si5": 2.92, "F6": -0.88, "F7": -0.89, "F8": -0.84}, "work_function_eV": {"clean": 5.02, "with_it": 4.88}, "d_band_centre_of_the_bonded_atoms_when_clean_eV": 0.0, "largest_move_of_a_slab_atom_Å": 0.07, "wavenumbers_cm-1": "107i 31 62 74 90 101 166 174 210 267 353 400 546 701 728 775 791 846 1252 1373 1381 2899 2976 3023", "structure_Å": "C1 0.00 0.00 3.40; H2 0.37 0.71 4.16; H3 -0.74 -0.67 3.86; H4 -0.51 0.58 2.61; Si5 1.44 -1.01 2.83; F6 2.71 -0.01 2.38; F7 0.95 -2.54 2.37; F8 2.19 -1.53 4.16; W(s) 2.74 0.03 0.07; W(s) 0.91 -2.56 0.07"}}, "notes": ["SiF3CH3* is taken as it lands from the gas, with no full bond from its Si to the slab. A form with one may be much lower, and may be the one in which it lands on another face.", "In RPBE the reactant lies above the free molecule at this structure, so that method's rates here mean little."], "run_times": ["a search for a fragment's poses with the learned potential PET-MAD (72 atoms): 504 s on 16 vCPUs (Intel Xeon).", "a search for a step's saddles with the learned potential PET-MAD, 2 runs (72 atoms): 1,009 to 1,156 s each on 16 vCPUs (AMD EPYC, Intel Xeon).", "rev-vdW-DF2 search for a saddle and its ends in our DFT code, with the learned potential PET-MAD choosing the steps, 3 runs (72 atoms): 906 to 3,534 s each on 16 vCPUs (AMD EPYC, Intel Xeon).", "rev-vdW-DF2 relaxation of a slab in our DFT code (64 atoms): 78 s on 16 vCPUs (Intel Xeon).", "rev-vdW-DF2 single point on a slab in our DFT code, with a search for lower electronic states, 3 runs (64 to 72 atoms): 122 to 1,169 s each on 16 vCPUs (AMD EPYC, Intel Xeon).", "r²SCAN+rVV10 single point on a slab in our DFT code, with a search for lower electronic states, 2 runs (64 to 72 atoms): 151 to 239 s each on 16 vCPUs (AMD EPYC, Intel Xeon).", "optB88-vdW single point on a slab in our DFT code, with a search for lower electronic states, 2 runs (64 to 72 atoms): 45 to 66 s each on 16 vCPUs (AMD EPYC).", "RPBE single point on a slab in our DFT code, with a search for lower electronic states, 2 runs (64 to 72 atoms): 29 to 147 s each on 16 vCPUs (AMD EPYC, Intel Xeon).", "searches for saddles and their ends with a learned potential, and not DFT (72 atoms): 8 s on one shared H100.", "rev-vdW-DF2 force constants of an adsorbate by finite differences in our DFT code, 2 runs (72 atoms): 1,037 to 1,594 s each on 16 vCPUs (AMD EPYC, Intel Xeon)."]}